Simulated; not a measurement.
{"material": "Sr on CdTe(110)", "family": "semiconductors under one contact", "design": {"semiconductor": "CdTe", "face": "(110)", "contact": "Sr"}, "name": "Sr on CdTe(110)", "semiconductor": "CdTe", "semiconductor_face": "(110)", "contact": "Sr", "contact_structure": "fcc", "contact_space_group": "Fm-3m", "spin": "none, so any magnetic order is left out", "terminating_element": null, "segregated_element": null, "method": "Periodic cells of alternating semiconductor and contact, each with two interfaces and its own orientation of the contact, which takes the strain. The learned potential PET-MAD chose each cell's endings and arrangement. Our DFT code then relaxed all but the semiconductor's middle in r²SCAN (PAW, 480 eV). A barrier joins r²SCAN's Fermi level to the bulk's HSE06 band edges through the electrostatic potential in that middle, with spin–orbit coupling in the valence edge. It and the interface energy are means of the cell's two interfaces. The interface energy is against the bulk semiconductor and the strained contact, whose strain energy is the learned potential's, at the chemical potentials given, which are in the middle of any range that is left free, and against the pure element for any added atoms. That with no reservoir has each cell at the potentials that favour it least, of those that the two crystals allow. A relaxation has settled once its forces are under 0.12 eV/Å and the next step promises under 0.03 eV, or once they are under 0.35 eV/Å and two steps have gained under 0.03 eV.", "check_against_measurements": {"summary": "The calculated electron barriers were compared with 84 published values, for cleanly laid metals and a few silicides on 16 semiconductors, and their difference between two semiconductors under one contact was 0.42 eV off (root mean square), or 0.38 eV without two partly finished cases. Diamond, SiC, GaN and ZnO were then set aside, as their barriers had been 0.6 to 1.2 eV off in separate checks of changing the contact, and on the other eleven it was 0.30 eV off, against 0.58 eV for predicting none, with barriers that were 0.16 eV too low on average, and nearly 0.4 eV on ZnS, ZnTe and CdTe. The difference between two contacts on one III–V crystal was worse than predicting none, and so was that between two nitrides or other such compounds on Si or Ge. On Ge, counting a later comparison, six of the seven contacts that were calculated under 0.35 eV measure 0.49 to 0.60. The ordered alloys, InAs, GaSb, AlSb, AlP, BP, BAs, BeTe, CdSe, the polar faces of CdS, compound contacts on any of these but Si and Ge, hole barriers, interface energies and the effect of changing the face are unchecked.", "properties": {"electron barrier": {"bar": "missed, with an error in a change of 0.42 eV, against a bar of 0.40 and 1.50 for predicting no change, once two partly finished cases are counted", "least_change_taken_as_resolved": "0.45 eV"}}, "failed": {"a barrier's change between two contacts on one III–V crystal": "an error in a change of 0.22 eV, against a bar of 0.40 and 0.17 for predicting no change", "a barrier's change between two nitrides or other such compounds on Si or Ge": "an error in a change of 0.36 eV, against a bar of 0.40 and 0.26 for predicting no change"}}, "notes": ["every interface is clean and at 0 K; the search lets the outer 3 to 4 Å of each crystal mix, which for a reactive metal can take up most or all of the contact, as that may be only 11 Å thick", "the search is short and can miss the lowest arrangement, and the barriers have no image lowering or band bending", "the k-mesh is shifted to leave out the zone's centre, so states at a band's very edge aren't sampled; a negative barrier means that the Fermi level lies in the band, and its size is rough", "VASP supplied the band edges' small steps from the k-mesh to the true extrema, and the spin–orbit shift"], "caution": "Some of these results are doubtful; see the notes after them.", "electron_barrier_eV": -0.2, "hole_barrier_eV": 1.45, "hse06_band_gap_eV": 1.24, "interface_energy_J_per_m2": -3.6, "interface_energy_with_no_reservoir_J_per_m2": -3.25, "values_are": "means over the cells", "cells_without_a_result": 0, "barrier_standard_error_eV": 0.2, "barrier_standard_error_is": "from the difference between a cell's two interfaces", "chemical_potentials_against_the_elements_eV": {"Cd": -0.57, "Te": -0.57, "Sr": 0.0}, "cells": [{"contact_face": "(110)", "contact_strains_percent": [-6.9, -6.9], "area_angstrom2": 91.3, "formula": "Cd32Sr22Te39", "electron_barrier_eV": -0.2, "hole_barrier_eV": 1.45, "interface_energy_J_per_m2": -3.6, "rough_electron_barriers_at_the_semiconductors_upper_and_lower_faces_from_the_field_in_its_middle_eV": [-0.41, 0.0], "depth_of_the_deepest_atom_whose_bonding_differs_from_the_bulks_angstrom": 4.8, "k_mesh": [4, 2, 1], "largest_force_eV_per_angstrom": 0.061, "relaxation_settled": true, "thickest_mixed_layer_angstrom": 8.2, "contact_atoms": 22, "contact_atoms_over_3.6_angstrom_from_the_semiconductors": 0, "structure_from_the_learned_potential": {"lattice_angstrom": [[4.639, 6.561, 0.0], [-9.278, 6.561, 0.0], [2.49, 3.056, 36.956]], "species": ["Te", "Te", "Te", "Te", "Sr", "Te", "Sr", "Sr", "Cd", "Sr", "Te", "Cd", "Cd", "Te", "Te", "Sr", "Cd", "Sr", "Te", "Te", "Te", "Cd", "Cd", "Cd", "Te", "Te", "Te", "Cd", "Cd", "Cd", "Te", "Te", "Te", "Cd", "Cd", "Cd", "Te", "Te", "Te", "Cd", "Cd", "Cd", "Te", "Te", "Te", "Cd", "Cd", "Cd", "Te", "Te", "Te", "Cd", "Cd", "Cd", "Te", "Te", "Te", "Cd", "Cd", "Cd", "Te", "Te", "Cd", "Te", "Cd", "Cd", "Sr", "Sr", "Sr", "Cd", "Te", "Cd", "Sr", "Cd", "Te", "Cd", "Te", "Sr", "Sr", "Sr", "Sr", "Te", "Te", "Sr", "Sr", "Sr", "Sr", "Te", "Te", "Sr", "Sr", "Sr", "Sr"], "cartesian_positions_angstrom": [[-4.768, 5.682, -16.901], [2.489, 5.153, -15.5], [-3.227, 9.285, -14.021], [-7.722, 7.494, -13.645], [-5.237, 7.79, -11.634], [-3.908, 4.833, -12.322], [1.042, 4.019, -12.712], [-1.668, 1.089, -13.256], [-5.085, 11.431, -11.73], [-1.735, 9.935, -11.022], [-0.043, 7.023, -12.026], [-8.226, 6.342, -9.807], [-5.669, 6.254, -8.735], [-7.212, 9.592, -9.741], [-3.319, 8.121, -8.998], [-2.119, 5.197, -9.587], [-0.713, 2.151, -10.192], [2.105, 6.267, -9.183], [-4.491, 4.563, -6.86], [-4.679, 11.701, -7.051], [-0.063, 5.094, -7.008], [-2.45, 9.898, -6.848], [-6.973, 9.98, -6.81], [-1.754, 2.544, -7.358], [-2.32, 8.201, -4.639], [-6.959, 8.201, -4.639], [-2.32, 1.64, -4.639], [-4.639, 6.561, -4.639], [-9.278, 6.561, -4.639], [0.0, 6.561, -4.639], [-4.639, 4.92, -2.32], [-4.639, 11.481, -2.32], [0.0, 4.92, -2.32], [-2.32, 9.841, -2.32], [-6.959, 9.841, -2.32], [-2.32, 3.28, -2.32], [-2.32, 8.201, 0.0], [-6.959, 8.201, 0.0], [-2.32, 1.64, 0.0], [-4.639, 6.561, 0.0], [-9.278, 6.561, 0.0], [0.0, 6.561, 0.0], [-4.639, 4.92, 2.32], [-4.639, 11.481, 2.32], [0.0, 4.92, 2.32], [-2.32, 9.841, 2.32], [-6.959, 9.841, 2.32], [-2.32, 3.28, 2.32], [-2.32, 8.201, 4.639], [-6.959, 8.201, 4.639], [-2.32, 1.64, 4.639], [-4.639, 6.561, 4.639], [-9.278, 6.561, 4.639], [0.0, 6.561, 4.639], [-4.604, 4.98, 7.136], [-4.565, 11.636, 7.024], [-0.077, 4.828, 6.968], [-2.327, 9.934, 6.843], [-6.822, 10.012, 6.761], [-2.418, 3.194, 6.944], [-2.414, 8.495, 9.321], [-6.844, 8.514, 9.133], [-0.444, 6.514, 9.139], [2.224, 7.874, 9.257], [-4.817, 6.567, 9.631], [-4.349, 12.649, 9.753], [0.271, 10.083, 10.553], [0.074, 2.686, 10.983], [-4.672, 9.613, 11.435], [-6.835, 5.48, 11.565], [-1.314, 5.428, 11.786], [-4.507, 6.431, 12.753], [1.733, 6.622, 12.295], [-8.979, 6.541, 12.988], [2.136, 3.577, 13.507], [-2.728, 10.885, 14.32], [-3.9, 2.889, 13.808], [-0.872, 3.557, 14.762], [-6.424, 7.508, 15.338], [-1.875, 7.649, 14.13], [-5.67, 11.937, 15.798], [0.053, 6.365, 16.691], [0.093, 1.513, 17.059], [0.301, 3.942, 19.099], [-3.011, 6.549, 17.933], [2.477, 7.238, 19.352], [-0.66, 9.82, 17.131], [-3.012, 3.835, 19.564], [-5.737, 10.746, 18.74], [-5.634, 8.441, 21.012], [-2.17, 6.069, 22.027], [-3.388, 11.668, 20.944], [0.298, 9.249, 22.373]]}, "structure_relaxed_in_r2scan": {"lattice_angstrom": [[4.639, 6.561, 0.0], [-9.278, 6.561, 0.0], [2.521, 3.044, 37.023]], "species": ["Te", "Te", "Te", "Te", "Sr", "Te", "Sr", "Sr", "Cd", "Sr", "Te", "Cd", "Cd", "Te", "Te", "Sr", "Cd", "Sr", "Te", "Te", "Te", "Cd", "Cd", "Cd", "Te", "Te", "Te", "Cd", "Cd", "Cd", "Te", "Te", "Te", "Cd", "Cd", "Cd", "Te", "Te", "Te", "Cd", "Cd", "Cd", "Te", "Te", "Te", "Cd", "Cd", "Cd", "Te", "Te", "Te", "Cd", "Cd", "Cd", "Te", "Te", "Te", "Cd", "Cd", "Cd", "Te", "Te", "Cd", "Te", "Cd", "Cd", "Sr", "Sr", "Sr", "Cd", "Te", "Cd", "Sr", "Cd", "Te", "Cd", "Te", "Sr", "Sr", "Sr", "Sr", "Te", "Te", "Sr", "Sr", "Sr", "Sr", "Te", "Te", "Sr", "Sr", "Sr", "Sr"], "cartesian_positions_angstrom": [[-4.776, 5.629, -16.845], [2.427, 5.146, -15.6], [-3.271, 9.253, -14.086], [-7.694, 7.488, -13.734], [-5.227, 7.849, -11.677], [-3.934, 4.892, -12.322], [1.001, 3.978, -12.748], [-1.661, 1.073, -13.302], [-5.149, 11.436, -11.767], [-1.766, 9.966, -11.093], [-0.052, 7.024, -12.061], [-8.276, 6.425, -9.902], [-5.696, 6.21, -8.792], [-7.261, 9.44, -9.644], [-3.275, 8.137, -9.017], [-2.095, 5.212, -9.623], [-0.796, 2.226, -10.284], [2.153, 6.19, -9.227], [-4.477, 4.579, -6.836], [-4.628, 11.702, -7.036], [-0.035, 5.085, -6.999], [-2.414, 9.891, -6.883], [-6.947, 10.017, -6.793], [-1.789, 2.526, -7.429], [-2.32, 8.201, -4.639], [-6.959, 8.201, -4.639], [-2.32, 1.64, -4.639], [-4.639, 6.561, -4.639], [-9.278, 6.561, -4.639], [0.0, 6.561, -4.639], [-4.639, 4.92, -2.32], [-4.639, 11.481, -2.32], [0.0, 4.92, -2.32], [-2.32, 9.841, -2.32], [-6.959, 9.841, -2.32], [-2.32, 3.28, -2.32], [-2.32, 8.201, 0.0], [-6.959, 8.201, 0.0], [-2.32, 1.64, 0.0], [-4.639, 6.561, 0.0], [-9.278, 6.561, 0.0], [0.0, 6.561, 0.0], [-4.639, 4.92, 2.32], [-4.639, 11.481, 2.32], [0.0, 4.92, 2.32], [-2.32, 9.841, 2.32], [-6.959, 9.841, 2.32], [-2.32, 3.28, 2.32], [-2.32, 8.201, 4.639], [-6.959, 8.201, 4.639], [-2.32, 1.64, 4.639], [-4.639, 6.561, 4.639], [-9.278, 6.561, 4.639], [0.0, 6.561, 4.639], [-4.603, 5.011, 7.123], [-4.56, 11.646, 7.015], [-0.049, 4.819, 6.929], [-2.307, 9.958, 6.849], [-6.799, 9.986, 6.816], [-2.43, 3.232, 6.939], [-2.404, 8.44, 9.239], [-6.856, 8.399, 9.116], [-0.36, 6.554, 9.077], [2.287, 7.882, 9.209], [-4.803, 6.506, 9.81], [-4.199, 12.581, 9.814], [0.229, 10.012, 10.554], [0.116, 2.671, 11.015], [-4.711, 9.481, 11.459], [-6.934, 5.156, 11.824], [-1.146, 5.488, 11.692], [-4.71, 6.405, 12.955], [1.895, 6.608, 12.257], [-8.866, 6.749, 13.216], [2.164, 3.572, 13.557], [-2.935, 10.903, 14.511], [-3.782, 2.889, 13.772], [-0.838, 3.693, 14.728], [-6.497, 7.499, 15.599], [-1.88, 7.808, 13.882], [-5.781, 11.977, 15.874], [0.067, 6.412, 16.691], [-0.076, 1.62, 17.057], [0.252, 4.007, 19.151], [-3.022, 6.698, 17.794], [2.432, 7.283, 19.398], [-0.611, 9.909, 17.031], [-3.036, 3.961, 19.556], [-5.802, 10.73, 18.795], [-5.641, 8.399, 21.014], [-2.17, 6.054, 22.137], [-3.361, 11.66, 20.837], [0.314, 9.221, 22.378]]}}], "notes_on_the_results": {"notes": ["in cell 1 the two interfaces together are rich in the semiconductor's anions, as the search could choose among a face's endings and add atoms; a real contact with fewer to draw on could have another barrier", "in cell 1 none of the contact's atoms is clear of the semiconductor's, so the Fermi level is the reacted layer's, which needn't be a metal", "at electron barriers under 0.12 eV the Fermi level is inside r²SCAN's own conduction band, whose electrons may hold the barrier up", "in its cell the two crystals have mixed, so the interface isn't abrupt: the barrier there is that of the mixed layer found, and not of the contact's own crystal and face, and the interface energy includes the heat of that reaction, as far as this thin cell and short search let it go", "the search could add or remove atoms at the chemical potentials given, as if from a reservoir, and the interface energy includes what that gained; had the two crystals been their only source, with pure elements left over, the same cells would give −3.25 J/m², or less if those elements reacted in turn", "in cell 1 the thin contact has sheared, changed its structure or lost its order, as most atoms in its middle have left its crystal's sites, and the interface energy includes what that gained", "the calculated gap is 0.2 to 0.4 eV narrower than the measured one"]}, "run_times": ["structure search with the learned potential PET-MAD (93 atoms): 585 s on 16 vCPUs (AMD EPYC).", "r²SCAN relaxation in our DFT code (93 atoms): 367 s on 16 vCPUs (Intel Xeon).", "r²SCAN single point in our DFT code (93 atoms): 322 s on 16 vCPUs (AMD EPYC)."]}